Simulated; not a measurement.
{"formula": "PaHTeSe", "space_group": "R3m", "property": "band gap", "method": {"name": "HSE06, without phonons or spin–orbit coupling, but for the values that name the coupling", "program": "dft", "known_error": "In our three tests on gaps that end in an empty f level, HSE06 without spin–orbit coupling lay 0 to 1.1 eV above the measured optical gap."}, "notes": ["HSE06's band edges were sought on its k-mesh, at points where the ground state's bands lie at or near their edges, and where its own levels pointed to a narrower gap. So a place that symmetry doesn't fix is usually taken from those bands, and is only rough.", "The change that spin–orbit coupling makes to the gap is from HSE06 made self-consistent with it.", "Coordinates of k are in the reciprocal axes of the conventional cell.", "The remaining notes are on the crystal's structure and ground state.", "Few compounds of Pa have been made, so a missing competing phase is likelier than usual."], "structure": {"cell": {"a": 3.942, "c": 20.938}, "sites": [["Pa", "3a", 0, 0, 0], ["H", "3a", 0, 0, 0.3371], ["Te", "3a", 0, 0, 0.7646], ["Se", "3a", 0, 0, 0.5846]], "relaxed_in": "r²SCAN+rVV10", "starting_structure": "a calculated one from the Alexandria database"}, "values": {"band_gap_eV": 1.65, "gap_type": "indirect", "valence_top_at": "near k = (0.08, 0.08, 0)", "conduction_bottom_at": "near k = (0.34, 0.34, 0)", "least_direct_gap_eV": 2.03, "least_direct_gap_at": "near k = (0.14, 0.14, 0)", "band_gap_with_spin_orbit_eV": 1.37, "least_direct_gap_with_spin_orbit_eV": 1.7}, "ground_state": {"method": "r²SCAN+rVV10", "program": "dft", "energy_above_hull_meV_per_atom": 0, "band_gap_eV": 1.08, "band_gap_with_spin_orbit_eV": 0.83, "magnetic_order": "none"}, "run_times": {"this_property": ["HSE06 single point with band energies, 2 runs (4 atoms): 22 s (49 k-points, bands at 4 k-points) and 83 s (196 k-points, bands at 7 k-points) on 16 vCPUs.", "HSE06+SOC single point with band energies (4 atoms, 49 k-points, bands at 4 k-points): 81 s on 16 vCPUs (AMD EPYC).", "Together these used 50 vCPU-minutes."]}}